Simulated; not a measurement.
{"material": "LiPtGa2", "space_group": "Fm-3m (225)", "method": "Plane-wave PAW DFT in our DFT code, on a perfect, fully ordered crystal, which may really be disordered, or stable only at another pressure or temperature. The main method, r²SCAN, relaxed it at 0 K within its space group, and searched its primitive cell for a lower electronic or magnetic state. Its Fermi surface is in r²SCAN, PBEsol, LAK (the meta-GGA of Lebeda, Aschebrock and Kümmel), HSE06 and r²SCAN with spin–orbit coupling, all from that structure and any moments, with no further search. Spin–orbit coupling is left out unless it's named. The interpolated bands were cut into sheets at a row of energies, for a thermal mean at 295 K, and Chambers's formula was summed over the electrons' semiclassical orbits on them, without magnetic breakdown. Except in any section on phonons, the scattering isn't calculated. Every state is assumed to have either the same mean free path λ or the same relaxation time, whose size then cancels from the weak-field Hall coefficient.", "definitions": "The Hall tensor R is that of E = (R B) × J, and is negative for electrons. Its mean is a third of its trace. The Hall density is 1/|eR|, from that mean, and counts the carriers only for a single round pocket. ρλ is the resistivity times an equal path, and its mean is that of the mean conductivity. The Hall mobility is the size of the mean R over the mean resistivity, so in an anisotropic metal it mixes directions. It's left out where the anisotropy is extreme, or puts it above the mobility for every choice of axes. The ballistic conductance is per area of the named plane. x lies along a, y in the plane of a and b, and z at right angles to both.", "tests": "Our tests, as shares of a Hall tensor's largest component (or of 0.5e-10 m³/C, if that is more), for assumed scattering: in the main method, finer meshes and sheets moved about 4,000 metals' tensors at 0 K by a median 0.3%, about one in 100 by over 10%, and the worst by 56%. Our own sum over the triangles stands in for the orbits where the usual sheets failed, where ρλ differs over tenfold between directions, or where the tensors at 0 and 295 K lie very far apart. In PBEsol, VASP with BoltzTraP2 repeated 131 cells of up to 8 atoms within a median 2.5% for equal paths and 5% for equal times, though a tenth were over about 20% off, and the worst 73%. The finer settings moved the mean transverse magnetoresistance at 100 T nm by a median 0.3% of itself and up to 20%, where it's over 0.001%. HSE06's k-mesh is twice as coarse as the others', and neither it nor the phonons' meshes were tested.", "lab_check": "Our Hall coefficients missed their lab check, which was fixed beforehand for equal paths. In 15 nonmagnetic compounds at room temperature, two of them silicides and none an aluminide, the main method's differed from the measured ones by a median 59%, with one sign wrong, and 5 of 14 elements' signs were wrong too. For equal times the compounds' differed by 57%, with no sign wrong. With the phonons' own scattering they differed by 39%, with no sign wrong, in the 14 that gave a value. Most of the measurements are of films or were read off figures, and three doubtful ones were left out. Other studies of three of our worst misses, which we looked for only afterwards, differ from those used by up to tenfold and lie nearer to ours, so these figures may overstate our errors up to twofold.", "series": ["Crystals in Fm-3m with 2 Ga, 1 Li and 1 X in the primitive cell: Hall coefficients", "Crystals in Fm-3m with 1 Li, 1 Pt and 2 X in the primitive cell: Hall coefficients"], "with_the_phonons'_scattering": {"method": "The linearised Boltzmann equation was solved at 295 K, at each functional's own 0 K lattice and without spin–orbit coupling, with harmonic phonons and their couplings from density-functional perturbation theory. It leaves out thermal expansion, anharmonicity, defects and all other scattering. The mean free path is ρλ over the resistivity, averaged over three axes.", "by_method": {"r²SCAN": {"Hall_coefficient_1e-10_m3_C": 1.22, "resistivity_uohm_cm": 10.6, "mean_free_path_nm": 10.4, "Hall_mobility_cm2_V_s": 11.0, "cell_lengths_A": [6.103, 6.103, 6.103]}, "PBEsol": {"Hall_coefficient_1e-10_m3_C": 1.21, "resistivity_uohm_cm": 9.7, "mean_free_path_nm": 11.4, "Hall_mobility_cm2_V_s": 12.0, "cell_lengths_A": [6.086, 6.086, 6.086]}, "RPBE": {"Hall_coefficient_1e-10_m3_C": 1.32, "resistivity_uohm_cm": 11.1, "mean_free_path_nm": 10.3, "Hall_mobility_cm2_V_s": 12.0, "cell_lengths_A": [6.231, 6.231, 6.231]}}, "the_resistivity's_lab_check": "This method missed its lab check. At room temperature the main method differed from the measured phonon-limited resistivities of 10 compounds by a factor of 1.6 on average (7 too low). Studies of one compound can differ by 70%. It differed from 16 less certain values, most of which include defects' resistance, by a factor of 1.9 on average (15 too low)."}, "Hall_coefficient_at_295_K_for_assumed_scattering_1e-10_m3_C": {"r²SCAN": {"equal_mean_free_paths": 2.22, "equal_relaxation_times": 1.4}, "PBEsol": {"equal_mean_free_paths": 1.85, "equal_relaxation_times": 1.41}, "LAK": {"equal_mean_free_paths": 2.08, "equal_relaxation_times": 1.57}, "HSE06": {"equal_mean_free_paths": 2.44, "equal_relaxation_times": 1.36}, "r²SCAN with spin–orbit coupling": {"equal_mean_free_paths": 2.41, "equal_relaxation_times": 1.81}}, "its_mean_for_equal_paths": {"sign": "All 5 methods with a value have it positive, though they share that assumption.", "range_across_methods_1e-10_m3_C": 0.59, "as_percent_of_their_mean_size": 27.0}, "from_that_mean": {"r²SCAN": {"sign": "as of holes", "Hall_density_1e22_per_cm3": 2.81, "Hall_density_per_atom": 0.399, "Hall_mobility_for_each_nm_of_path_cm2_V_s": 2.02}, "PBEsol": {"sign": "as of holes", "Hall_density_1e22_per_cm3": 3.37, "Hall_density_per_atom": 0.479, "Hall_mobility_for_each_nm_of_path_cm2_V_s": 1.67}, "LAK": {"sign": "as of holes", "Hall_density_1e22_per_cm3": 2.99, "Hall_density_per_atom": 0.425, "Hall_mobility_for_each_nm_of_path_cm2_V_s": 2.04}, "HSE06": {"sign": "as of holes", "Hall_density_1e22_per_cm3": 2.55, "Hall_density_per_atom": 0.363, "Hall_mobility_for_each_nm_of_path_cm2_V_s": 2.25}, "r²SCAN with spin–orbit coupling": {"sign": "as of holes", "Hall_density_1e22_per_cm3": 2.59, "Hall_density_per_atom": 0.368, "Hall_mobility_for_each_nm_of_path_cm2_V_s": 2.04}}, "by_band_in_r²SCAN_for_equal_paths": {"about": "The bands near the Fermi level, upwards in energy, but for those with next to no part. Two that a screw axis sticks together on a face of the zone count as one.", "bands": [{"percent_of_the_conductivity": 2.1, "part_of_the_mean_Hall_coefficient_1e-10_m3_C": 0.565}, {"percent_of_the_conductivity": 41.3, "part_of_the_mean_Hall_coefficient_1e-10_m3_C": 1.23}, {"percent_of_the_conductivity": 56.6, "part_of_the_mean_Hall_coefficient_1e-10_m3_C": 0.429}]}, "magnetoresistance": {"about": "The rise of the resistivity in a field, in % and to no finer than 0.001, for equal paths. It depends only on the field times the path. A mean is over fields and currents along x, y and z. These values have no lab check.", "transverse_mean": {"r²SCAN": {"100 T nm": 0.96, "1000 T nm": 23.0}, "PBEsol": {"100 T nm": 0.97, "1000 T nm": 23.0}, "LAK": {"100 T nm": 0.97, "1000 T nm": 25.0}, "HSE06": {"100 T nm": 0.88, "1000 T nm": 24.0}, "r²SCAN with spin–orbit coupling": {"100 T nm": 0.59, "1000 T nm": 21.0}}, "longitudinal_mean": {"r²SCAN": {"100 T nm": 0.9, "1000 T nm": 21.0}, "PBEsol": {"100 T nm": 1.1, "1000 T nm": 22.0}, "LAK": {"100 T nm": 0.73, "1000 T nm": 19.0}, "HSE06": {"100 T nm": 0.72, "1000 T nm": 19.0}, "r²SCAN with spin–orbit coupling": {"100 T nm": 0.52, "1000 T nm": 18.0}}}, "Fermi_surface": {"r²SCAN": {"rho_lambda_1e-16_ohm_m2": 11.0, "mean_speed_1e5_m_s": 12.0, "ballistic_conductance_1e15_S_m2": {"(001)": 0.683, "(110)": 0.669, "(111)": 0.697}}, "PBEsol": {"rho_lambda_1e-16_ohm_m2": 11.1, "mean_speed_1e5_m_s": 11.5, "ballistic_conductance_1e15_S_m2": {"(001)": 0.68, "(110)": 0.665, "(111)": 0.687}}, "LAK": {"rho_lambda_1e-16_ohm_m2": 10.2, "mean_speed_1e5_m_s": 11.6, "ballistic_conductance_1e15_S_m2": {"(001)": 0.734, "(110)": 0.717, "(111)": 0.754}}, "HSE06": {"rho_lambda_1e-16_ohm_m2": 10.9, "mean_speed_1e5_m_s": 13.2, "ballistic_conductance_1e15_S_m2": {"(001)": 0.686, "(110)": 0.678, "(111)": 0.708}}, "r²SCAN with spin–orbit coupling": {"rho_lambda_1e-16_ohm_m2": 11.8, "mean_speed_1e5_m_s": 11.0, "ballistic_conductance_1e15_S_m2": {"(001)": 0.623, "(110)": 0.626, "(111)": 0.66}}}, "at_0_K": {"Hall_coefficient_1e-10_m3_C": {"r²SCAN": {"equal_mean_free_paths": 2.22, "equal_relaxation_times": 1.4}}, "largest_change_of_a_component_with_finer_meshes_and_sheets_in_r²SCAN": {"equal_mean_free_paths": {"1e-10_m3_C": 0.002, "percent_of_the_largest_component": 0.1}, "equal_relaxation_times": {"1e-10_m3_C": 0.001, "percent_of_the_largest_component": 0.1}}}, "copper_calculated_likewise": {"Hall_coefficient_at_295_K_1e-10_m3_C": {"with_the_phonons'_scattering": {"r²SCAN": -0.399, "PBEsol": -0.389, "RPBE": -0.477}, "equal_mean_free_paths": {"r²SCAN": -0.357, "PBEsol": -0.358, "LAK": -0.35, "HSE06": -0.375}, "equal_relaxation_times": {"r²SCAN": -0.452, "PBEsol": -0.453, "LAK": -0.444, "HSE06": -0.472}}, "transverse_magnetoresistance_at_100_T_nm_percent": {"r²SCAN": 0.027, "PBEsol": 0.027, "LAK": 0.027, "HSE06": 0.028}}, "structure_in_r²SCAN": {"conventional_cell": {"lengths_A": [6.103, 6.103, 6.103], "angles_deg": [90.0, 90.0, 90.0]}, "primitive_vectors_A": [[0.0, 3.0515, 3.0515], [3.0515, 0.0, 3.0515], [3.0515, 3.0515, 0.0]], "fractional_sites": [["Li", 0.0, 0.0, 0.0], ["Pt", 0.5, 0.5, 0.5], ["Ga", 0.25, 0.25, 0.25], ["Ga", 0.75, 0.75, 0.75]]}, "run_times": ["r²SCAN relaxation of the crystal, with a search for lower electronic states, in our DFT code (4 atoms): 20 s on 32 vCPUs (AMD EPYC).", "r²SCAN Fermi sheets at 295 K, with their orbits in a magnetic field, in our DFT code (4 atoms): 190 s on 16 vCPUs (AMD EPYC).", "r²SCAN Fermi sheets at 0 K, with their orbits in a magnetic field, in our DFT code, 2 runs (4 atoms): 32 to 54 s each on 16 vCPUs (Intel Xeon).", "PBEsol Fermi sheets at 295 K, with their orbits in a magnetic field, in our DFT code (4 atoms): 153 s on 16 vCPUs (Intel Xeon).", "LAK Fermi sheets at 295 K, with their orbits in a magnetic field, in our DFT code (4 atoms): 180 s on 16 vCPUs (AMD EPYC 9755).", "HSE06 Fermi sheets at 295 K, with their orbits in a magnetic field, in our DFT code (4 atoms): 197 s on 16 vCPUs (AMD EPYC 9755).", "r²SCAN with spin–orbit coupling Fermi sheets at 295 K, with their orbits in a magnetic field, in our DFT code (4 atoms): 125 s on 16 vCPUs (Intel Xeon).", "r²SCAN phonons and their Hall coefficient, in our DFT code (4 atoms): 2,857 s on 32 vCPUs (Intel Xeon).", "PBEsol relaxation of the crystal, with a search for lower electronic states, in our DFT code (4 atoms): 15 s on 32 vCPUs (AMD EPYC).", "PBEsol phonons and their Hall coefficient, in our DFT code (4 atoms): 620 s on 32 vCPUs (Intel Xeon).", "RPBE relaxation of the crystal, with a search for lower electronic states, in our DFT code (4 atoms): 16 s on 32 vCPUs (AMD EPYC).", "RPBE phonons and their Hall coefficient, in our DFT code (4 atoms): 625 s on 32 vCPUs (Intel Xeon)."]}